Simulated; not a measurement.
{"formula": "KCuUS3", "space_group": "Cmcm", "property": "lattice thermal conductivity", "of": {"temperature_K": 600}, "method": {"name": "the phonons' Boltzmann equation with three-phonon, four-phonon and isotope scattering but none by spins, and wave-like tunnelling between branches, on forces from r²SCAN", "program": "The DFT code, phono3py 4.13 and FourPhonon 1.3, with our own scripts for the force constants", "known_error": "Our test against measurement left out runs that failed such a check."}, "notes": ["The forces are those of the ferromagnetic state that was calculated, at 0 K. Heat that the spins carry is left out, and so is their scattering of phonons. That scattering would lower the lattice's part, above all where the spins are disordered. In our test at 300 K, MnF₂, MnO and MnTe, and NiO and Fe₂O₃ with a U, came out at 0.7 to 1.4 times their measured conductivities, but Cr₂O₃ at 3.4 times.", "An element's sites are numbered in the order in which the structure lists them.", "Wavevectors q are in the reciprocal axes of the conventional cell. After ≡ comes the shortest equivalent one.", "The vibrations are calculated without spin–orbit coupling, which can shift them with such heavy atoms.", "The remaining notes are on the crystal's structure and ground state.", "A partly filled 5f shell has several states in r²SCAN, and a calculation can end in one that is up to 0.1 eV per atom above the lowest, with another gap and another ranking of the magnetic orders.", "The ground state's moments on uranium are the spins alone, without the orbital moments that spin–orbit coupling brings. The real moments on uranium, and their order, may be quite different, or they may vanish.", "r²SCAN puts the filled 5f levels of uranium too high and the empty ones too low, so the real gap may be much wider than r²SCAN's.", "With spin–orbit coupling a gap in r²SCAN is usually too narrow, so it needn't be nearer the real one than the gap without.", "r²SCAN can choose the wrong magnetic order, or give one to a crystal that really has none."], "caution": "Some of these results are doubtful; see the notes after them.", "structure": {"cell": {"a": 3.978, "b": 13.945, "c": 10.383}, "sites": [["K", "4c", 0, 0.2572, 0.25], ["Cu", "4c", 0, 0.5341, 0.25], ["U", "4a", 0, 0, 0], ["S", "4c", 0, 0.9396, 0.25], ["S", "8f", 0, 0.3754, 0.5659]], "relaxed_in": "r²SCAN", "starting_structure": "a measured one from the Crystallography Open Database"}, "values": {"conductivity_W_per_m_K": null}, "ground_state": {"method": "r²SCAN", "program": "dft", "energy_above_hull_meV_per_atom": 0, "magnetic_order": "ferromagnetic", "kind_of_order_is_decided_in_this_method": false}, "notes_on_the_results": {"notes": ["The conductivity isn't settled, since the fitted force constants miss the harmonic forces by 5.5%, where the limit is 5%. That is a failure of the fit, which in a magnet or a metal can come of the electrons changing their state as the atoms move.", "In displacements as large as thermal motion's at 600 K the cubic forces are 33.9% of the harmonic ones, and we trust force constants of the lattice at rest only up to 30%. Its phonons' widths are on average 7.4% of their frequencies. The solution itself came to 1.21 W/(m K), as a mean over directions. That and the figures below may be far off, and count as no values. In our tests, crystals that were too anharmonic mostly came out at 0.4 to 0.9 times their measured conductivities, but CuI at 4 times. The force constants were fitted to the forces in 118 randomly displaced supercells, with Born charges found by perturbation theory with PBEsol+U, on the crystal as relaxed in that, with a U of 4 eV on uranium.", "By direction, the solution came to 1.75 W/(m K) along a, 0.39 along b and 1.49 along c.", "The heat capacity is 1.70 MJ/(m³ K). In displacements as large as classical thermal motion's, the cubic forces are 34% of the harmonic ones. The strongest bonds set that figure, which says little of a loosely held atom. Over all the modes, most of which carry little heat, the phonons' widths are on average 7.4% of their frequencies. Four-phonon collisions make 19% of the scattering of those that carry the heat.", "Half of the heat is carried by phonons below 44 cm⁻¹, and nine tenths below 84, in a spectrum that reaches 313 and whose widest gap runs from 145 to 169. Half is carried by free paths of over 15 nm, in modes that hold 1.1% of the heat capacity. Half is carried by phonons that are faster than 2.3 km/s, and half by those that live longer than 5.9 ps. These medians follow whichever modes still carry the heat, so more scattering can raise them. Those figures are of the mean over directions. In the worst one, half of the heat is carried by modes that hold 0.17% of the heat capacity, and the carriers' velocities have a median component that way of 1.2 km/s, and their lifetimes a median of 11 ps. In the best, those are 0.78%, 2.0 km/s and 5.5 ps.", "By frequency, 47% of the heat is carried below 40 cm⁻¹, and from there, in steps of 20 cm⁻¹, the shares are 28, 14, 5 and 2%, with 4% above 120. By branch, counted from the lowest at each wavevector, the first 6 carry 17, 18, 28, 13, 13 and 1%, and the other 30 together 10%.", "These are the 8 modes with the largest shares of the heat on this mesh of 750 wavevectors, each with its number of equivalent wavevectors, its frequency, speed and lifetime, and their joint share: branch 3 at q = (1/15, 0, 0), ×2, 25 cm⁻¹, 4.3 km/s, 27 ps, 3.4%; branch 3 at q = (0, 1/5, 1/5), ×4, 31 cm⁻¹, 4.3 km/s, 13 ps, 3.0%; branch 3 at q = (0, 0, 1/5), ×2, 31 cm⁻¹, 4.5 km/s, 15 ps, 2.5%; branch 3 at q = (1/15, 1/5, 1/5), ×8, 37 cm⁻¹, 3.8 km/s, 8.2 ps, 2.5%; branch 3 at q = (1/15, 0, 1/5), ×4, 36 cm⁻¹, 4.1 km/s, 10 ps, 2.1%; branch 4 at q = (2/15, 1/5, 1/5), ×8, 53 cm⁻¹, 3.6 km/s, 8.6 ps, 1.9%; branch 2 at q = (1/15, 0, 1/5), ×4, 26 cm⁻¹, 3.0 km/s, 15 ps, 1.6%; branch 2 at q = (1/15, 1/5, 1/5), ×8, 27 cm⁻¹, 2.7 km/s, 9.0 ps, 1.4%. The modes nearest Γ also stand for the longer waves that the mesh misses, so their shares, and those of the lowest frequencies, depend on the mesh. The four-phonon rates are sampled at random, so the lifetime and share of a mode that is scattered mostly that way can be far off.", "It would be 28% higher without four-phonon scattering, the same with one isotope of each element, and 1% lower by relaxation times, which treat every collision as resisting the flow. Tunnelling between modes gives 11% of it, or 0.14 W/(m K), which is left out of the shares of the heat above. Our own correction for the longest sound waves, which phono3py's mesh samples poorly, gives 10% of the conductivity. In grains of 100 nm, whose walls scatter every phonon, it is 1.02 W/(m K), or 84% as much. That includes 0.14 W/(m K) of tunnelling, which was calculated again with the walls' scattering added to the modes' widths. Of the heat in those grains, tunnelling aside, half is carried below 48 cm⁻¹ and nine tenths below 90, and the lowest three branches carry 58%. With tunnelling, the conductivity within such a grain is 1.48 W/(m K) along a, 0.33 along b and 1.24 along c. Tunnelling isn't calculated again for the mean values without four-phonon scattering and with one isotope of each element, but is held at 0.14 W/(m K).", "By the fitted force constants, the lowest optical mode at Γ is 50 cm⁻¹, with 68% of its kinetic energy on U, 16% on K and 16% on S (14% on S2); and the lowest mode of the waves that double the cell, at the zone-boundary point q = (1, 0, 0) ≡ (0, 1, 0), is 18 cm⁻¹, moving the atoms mostly along c, with 55% of its kinetic energy on U, 23% on S (17% on S2) and 14% on Cu. Under 40 cm⁻¹ the fit can be off by tens of cm⁻¹, and can hide a weak instability. A mode can be low because its atoms are heavy, so these shares needn't show which atom is held most loosely.", "At 600 K its phonons are strongly damped. Heat then also shifts their frequencies, which is left out, and can change the value by a third or more.", "Its harmonic spectrum, by frozen waves, isn't settled, since shifts of the atoms by about 0.003 Å changed the energy or the moments by more than harmonic forces allow. So its stability isn't known, and the same may have spoilt the numbers here.", "The remaining notes are on the crystal's structure and ground state.", "The magnetic order is undecided, since the states that were compared may fill their orbitals differently."]}, "run_times": {"this_property": ["Drawing of randomly displaced supercells: 1 s on 4 vCPUs (Intel Xeon).", "r²SCAN single point, 122 runs (spin-polarised): from 69 s (36 atoms, 3×3×3 k-mesh) to 20 min (60 atoms, 28 k-points) on 16 vCPUs, summing to 8.8 h.", "PBEsol+U single point, 5 runs (12 atoms, spin-polarised): from 18 s (20 k-points, light settings) to 60 s (48 k-points) on 4 vCPUs (AMD EPYC), summing to 3.0 min.", "PBEsol+U single point (12 atoms, 40 k-points, spin-polarised): 84 s on 16 vCPUs (AMD EPYC).", "PBEsol+U search for the lowest filling of the orbitals, 3 runs (12 atoms, 12 k-points, spin-polarised, light settings): 24 s to 2.6 min each on 4 vCPUs (AMD EPYC), summing to 5.0 min.", "PBEsol+U relaxation (12 atoms, 48 k-points, spin-polarised, 7 steps): 5.5 min on 4 vCPUs (AMD EPYC).", "PBEsol+U relaxation, 3 runs (12 atoms, spin-polarised): from 64 s (40 k-points, 4 steps) to 88 s (150 k-points, 2 steps) on 16 vCPUs (AMD EPYC), summing to 3.9 min.", "PBEsol+U single point, with its SCF unconverged (12 atoms, 40 k-points, spin-polarised): 1.7 min on 4 vCPUs (AMD EPYC).", "PBEsol+U single point with band energies, 3 runs (12 atoms, 150 k-points, spin-polarised): from 29 s (bands at 30 k-points) to 53 s (bands at 105 k-points) on 16 vCPUs, summing to 1.9 min.", "PBEsol+U DFPT permittivity and Born charges with their ground state (12 atoms, 56 k-points, 240-point k-mesh for the field's response in a reduced basis, spin-polarised): 4.4 min on 16 vCPUs (AMD EPYC).", "phono3py and FourPhonon, phonon Boltzmann transport with three-phonon scattering and randomly sampled four-phonon processes, after a fit of force constants to given forces (12 atoms, 750 three-phonon q-points): 3.5 min on 16 vCPUs (Intel Xeon).", "Together these used 145 vCPU-hours."]}}